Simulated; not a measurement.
{"formula": "TlScSn2Br8", "space_group": "P-1", "property": "Bader charges", "method": {"name": "r²SCAN+rVV10, with Bader's analysis of the density", "program": "our DFT code", "known_error": "In our tests on over 100 crystals, our DFT code's and VASP's mean charges of an element differed by 0.01 e in the median, and by about 0.3 e at most, in perchlorates, where our DFT code's match a calculation with all the electrons."}, "notes": ["Sites are numbered by element in the order of the structure's list, and are given only where an element's atoms differ by 0.05 e or more.", "A Bader charge is not an oxidation state: in a salt it's usually smaller, and in an alloy it also counts how the atoms share the space.", "Our own script averages the atoms' charges, and gives any maximum of the density on a bond between two like atoms of a non-metal or metalloid to those atoms.", "The values leave out spin–orbit coupling.", "The remaining notes are on the crystal's structure and ground state.", "The gap of a halide in r²SCAN+rVV10 is typically 25 to 35% too narrow, by our tests."], "caution": "The crystal's structure or ground state is in some doubt; see the notes after the results.", "values": {"mean_charges_e": {"Tl": 0.72, "Sc": 1.91, "Sn": 1.21, "Br": -0.63}, "charges_of_unlike_sites_e": {"Br1": -0.66, "Br2": -0.66, "Br3": -0.62, "Br4": -0.58}, "mean_basin_volumes_Å3": {"Tl": 31.9, "Sc": 10.4, "Sn": 25.1, "Br": 35.3}}, "structure": {"cell": {"a": 6.378, "b": 7.3, "c": 8.37, "alpha": 88.19, "beta": 104.99, "gamma": 85.7}, "sites": [["Tl", "1a", 0, 0, 0], ["Sc", "1b", 0, 0, 0.5], ["Sn", "2i", 0.5316, 0.4189, 0.2648], ["Br", "2i", 0.1515, 0.2895, 0.3884], ["Br", "2i", 0.2233, 0.782, 0.35], ["Br", "2i", 0.3463, 0.951, 0.7709], ["Br", "2i", 0.2443, 0.4049, -0.038]], "relaxed_in": "r²SCAN+rVV10", "starting_structure": "a calculated one from the Alexandria database"}, "ground_state": {"method": "r²SCAN+rVV10", "program": "our DFT code", "energy_above_hull_meV_per_atom": 50, "magnetic_order": "none"}, "notes_on_the_results": {"notes": ["The remaining notes are on the crystal's structure and ground state.", "The crystal's relaxation moved far from the starting structure."]}, "run_times": {"this_property": ["Our DFT code, r²SCAN+rVV10 single point with Bader charges (12 atoms, 112 k-points): 18 s on 16 vCPUs (Intel Xeon)."]}}